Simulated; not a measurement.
{"formula": "Zn5GaAl2", "space_group": "Pbam", "property": "orbital make-up of the electronic states", "method": {"name": "r²SCAN, with Löwdin's projections of the states", "program": "our DFT code", "known_error": "In our tests on 61 crystals, our DFT code and VASP agreed within 0.05 eV on a centre and 1 point on a share nine times in ten, but another choice of orbitals often changes a share by 10 to 60% of itself, and typically moves a centre by 0.1 eV, or by 0.3 for an early metal's d and 0.7 for a metal's p."}, "notes": ["Our DFT code projects the states on free atoms' orbitals, made orthogonal by Löwdin's method, and our own script averages over energy, so counts and shares are approximate.", "A shell's centre is the mean energy of the middle 80% of its filled states, over all its element's atoms, and its marks are the means around their 10% and 90% points. Its count includes its share of the bonds, so a formally empty shell has one too.", "In our tests against measurement (in arXiv:1505.05245 and arXiv:2007.11150), r²SCAN put the d states of Zn and Cd 1.6 to 3.2 eV too high.", "Energies are from the Fermi level, and states are counted down to −17 eV. A shell may have gaps between its marks, so its centre is a mean and needn't be a level. Weight in a distant band can pull a mark far out, and the centre too.", "Densities of states are of both spins, and are converged to about 5%, except beside narrow peaks and in dips. Those at the Fermi level are averaged over about 0.1 eV, so beside a steep edge they take in its tail."], "caution": "Some of these results are doubtful; see the notes after them.", "values": {"filled_shells": {"Zn 3d": {"electrons_per_atom": 10.0, "centre_eV": -7.95, "lower_mark_eV": -8.5, "upper_mark_eV": -7.5}, "Ga 4s": {"electrons_per_atom": 1.4, "centre_eV": -6.45, "lower_mark_eV": -10.5, "upper_mark_eV": -1.4}, "Ga 4p": {"electrons_per_atom": 2.8, "centre_eV": -4.46, "lower_mark_eV": -8.9, "upper_mark_eV": -1.0}, "Al 3p": {"electrons_per_atom": 2.9, "centre_eV": -4.42, "lower_mark_eV": -9.0, "upper_mark_eV": -0.9}}, "states_at_the_fermi_level_per_eV_per_atom": 0.28, "mean_states_per_eV_per_atom_in_ranges_from_the_fermi_level": {"−1.5 to 0 eV": 0.29, "−0.3 to 0 eV": 0.28, "0 to 0.3 eV": 0.29, "0 to 1.5 eV": 0.31}, "shares_at_the_fermi_level_percent": {"Al 3p": 29, "Ga 4p": 12, "Ga 4s": 4, "Zn 3d": 2, "the rest": 53}, "states_at_the_fermi_level_per_eV_per_atom_of_its_element": {"Zn 3d": 0.011, "Ga 4s": 0.09, "Ga 4p": 0.27, "Al 3p": 0.32}}, "structure": {"cell": {"a": 5.597, "b": 11.083, "c": 3.914}, "sites": [["Zn", "2a", 0, 0, 0], ["Zn", "4g", 0.0003, 0.2466, 0], ["Zn", "4h", 0.2464, 0.1268, 0.5], ["Ga", "2c", 0, 0.5, 0], ["Al", "4h", 0.2493, 0.8742, 0.5]], "relaxed_in": "r²SCAN", "starting_structure": "a calculated one from the Alexandria database"}, "ground_state": {"method": "r²SCAN", "program": "our DFT code", "energy_above_hull_meV_per_atom": 52, "magnetic_order": "none"}, "notes_on_the_results": {"notes": ["Within 1.5 eV of the Fermi level the density of states, per eV and atom and averaged over about 0.1 eV, is highest (0.34) at +1.20 eV. Within 1.5 eV of the Fermi level it is lowest (0.27) at −0.30 eV.", "The rest of the states lies in shells that aren't named, such as most elements' outer s, or in no orbital, as between the atoms. At the Fermi level it is so large that the named shells are a poor description. Most metals' empty p shells aren't projected on, so their neighbours' counts and shares take in part of that weight."]}, "run_times": {"this_property": ["Our DFT code, r²SCAN single point with density of states (16 atoms, 252 k-points, 1,224-point k-mesh for the density of states): 42 s on 16 vCPUs (AMD EPYC)."]}}